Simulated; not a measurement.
{"formula": "LaMgPt2Al2", "space_group": "P-3m1", "property": "relaxed structure and formation energy", "method": {"name": "r²SCAN", "program": "our DFT code", "known_error": "On alloys and other crystals with few anions or none in our tests, it missed measured formation enthalpies by 0.05 eV per atom and volumes by 1.5% on average. Its competing phases and elements may have used any of our builds. Put on one zero, their energies agreed within 0.13 meV per atom in nine of ten, but about one magnetic run in fifty ended in another state."}, "notes": ["A learned potential took the relaxation's first steps, and DFT finished it. No distortion of lower symmetry was looked for, except any that an order of spins or orbitals brings, so the crystal may be unstable against one.", "The values with spin–orbit coupling rest on a further run, with no atom moved. All the others leave it out. In our tests on six compounds, our DFT code and VASP differed by 0.01 eV per atom on average in the coupling's effect on the formation energy.", "The hull is built from a list of measured and predicted phases of these elements, in the same method. Most of those were relaxed by a learned potential and then loosely by DFT, which in a few left the potential's cell as it was.", "In our tests the cohesive energies of 22 transition metals missed by 0.4 eV per atom on average, and a compound carries its elements' errors in proportion.", "The states at the Fermi level are averaged over about 0.1 eV.", "The formation energy is relative to double hcp La, hcp Mg, fcc Pt and fcc Al.", "Our list of phases has no other structure of this formula, so none was compared."], "structure": {"cell": {"a": 4.386, "c": 7.133}, "sites": [["La", "1a", 0, 0, 0], ["Mg", "1b", 0, 0, 0.5], ["Pt", "2d", "1/3", "2/3", 0.2979], ["Al", "2d", "1/3", "2/3", 0.6735]], "relaxed_in": "r²SCAN", "before_relaxation": {"source": "a calculated one from the Alexandria database", "space_group": "P-3m1", "cell": {"a": 4.424, "c": 7.051}, "sites": [["La", "1a", 0, 0, 0], ["Mg", "1b", 0, 0, 0.5], ["Pt", "2d", "1/3", "2/3", 0.2956], ["Al", "2d", "1/3", "2/3", 0.6776]]}}, "values": {"formation_energy_eV_per_atom": -1.032, "energy_above_hull_meV_per_atom": 16, "cohesive_energy_eV_per_atom": 5.06, "band_gap_eV": 0.0, "states_at_fermi_level_per_eV_per_atom": 0.52, "unenhanced_sommerfeld_coefficient_mJ_per_K2_per_mol_of_atoms": 1.23, "density_g_per_cm3": 8.49, "volume_Å3_per_atom": 19.8, "magnetic_order": "none", "formation_energy_with_spin_orbit_eV_per_atom": -1.019, "band_gap_with_spin_orbit_eV": 0.0, "states_at_fermi_level_with_spin_orbit_per_eV_per_atom": 0.54, "dimensions_of_bonding": 3, "is_polar": false, "nearest_neighbours_Å": {"Pt–Al": 2.54, "Mg–Al": 2.82, "La–Pt": 3.31}, "neighbours": {"La": "6 Pt at 3.31 Å, 6 Al at 3.44 Å and 2 Mg at 3.57 Å", "Mg": "6 Al at 2.82 Å, 6 Pt at 2.91 Å and 2 La at 3.57 Å", "Pt": "4 Al (3 at 2.54 and 1 at 2.68 Å), 3 Mg at 2.91 Å and 3 La at 3.31 Å", "Al": "4 Pt (3 at 2.54 and 1 at 2.68 Å), 3 Mg at 2.82 Å and 3 La at 3.44 Å"}, "shortest_distances_of_other_pairs_Å": {"Al–Al": 3.54, "Pt–Pt": 3.84}, "lowest_mixture_of_other_formulas": [{"formula": "La3Pt4Al4", "space_group": "Immm", "share_of_atoms": 0.573, "formation_energy_eV_per_atom": -1.185, "structure_is_from": "Alexandria"}, {"formula": "Mg2PtAl", "space_group": "P6_3/mmc", "share_of_atoms": 0.208, "formation_energy_eV_per_atom": -0.759, "structure_is_from": "OQMD"}, {"formula": "Mg3Pt2Al", "space_group": "Fd-3m", "share_of_atoms": 0.125, "formation_energy_eV_per_atom": -0.853}, {"formula": "LaPt3Al5", "space_group": "Pnma", "share_of_atoms": 0.094, "formation_energy_eV_per_atom": -1.117, "structure_is_by_analogy": true}], "energy_above_that_mixture_meV_per_atom": 16}, "notes_on_the_results": {"notes": ["No lower state came from starting with parallel spins."]}, "run_times": {"relaxation_and_ground_state": ["The learned potential PET-MAD, first guess at the structure, which DFT may not use (6 atoms): 11 s on 4 vCPUs (AMD EPYC).", "Our DFT code, r²SCAN single point, 5 runs (6 atoms): from 5 s (320 k-points, light settings) to 9 s (320 k-points, spin-polarised, light settings) on 4 vCPUs, summing to 37 s.", "Our DFT code, r²SCAN relaxation (6 atoms, 450 k-points, 6 steps): 9 s on 4 vCPUs (AMD EPYC).", "Our DFT code, r²SCAN relaxation (6 atoms, 847 k-points, 4 steps): 6 s on 16 vCPUs (Intel Xeon).", "Our DFT code, r²SCAN single point with band energies (6 atoms, 450 k-points, bands at 237 k-points): 17 s on 4 vCPUs (Intel Xeon).", "Our DFT code, r²SCAN single point with density of states (6 atoms, 196 k-points, 1,568-point k-mesh for the density of states): 7 s on 4 vCPUs (AMD EPYC).", "Our DFT code, r²SCAN+SOC single point with density of states (6 atoms, 196 k-points, 1,568-point k-mesh for the density of states): 12 s on 16 vCPUs (AMD EPYC).", "Together these used 10 vCPU-minutes."]}}